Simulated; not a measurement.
{"formula": "Fe4Co8Ga3Ge", "space_group": "R-3m", "property": "magnetocrystalline anisotropy and orbital moments", "method": {"name": "r²SCAN with spin–orbit coupling, in the projected form, by second variation, summed by tetrahedra", "program": "dft", "known_error": "On 20 ferromagnetic metals in our tests, given their measured structures and orders, it had the measured easy direction for 16 and the anisotropy constant within a factor of two for 10, but another order can reverse its sign. r²SCAN has no unique form for spins that can tilt. On 60 random magnets with small cells, in the DFT code but with smearing, older PAW data and coarser k-meshes, the spin–orbit part in its multicollinear form, which we trust less, differed from the projected form's by a median of 21%, and had the other sign for 6. In the projected form, second variation came within 10% of self-consistent runs for 56 of the 58 of those that had both."}, "notes": ["The anisotropy is for 0 K, and includes the dipolar energy. We haven't tested the orbital moments against measurements.", "An element's sites are numbered as they come in the structure.", "The remaining notes are on the crystal's structure and ground state.", "r²SCAN can give a metal moments that are too large, or that the real one lacks, and can choose the wrong order."], "structure": {"cell": {"a": 4.014, "c": 39.336}, "sites": [["Fe", "6c", 0, 0, 0.1243], ["Fe", "6c", 0, 0, 0.3749], ["Co", "6c", 0, 0, 0.0626], ["Co", "6c", 0, 0, 0.187], ["Co", "6c", 0, 0, 0.3126], ["Co", "6c", 0, 0, 0.4382], ["Ga", "3a", 0, 0, 0], ["Ga", "6c", 0, 0, 0.2501], ["Ge", "3b", 0, 0, 0.5]], "relaxed_in": "r²SCAN", "starting_structure": "a calculated one, made by putting other elements into a structure from the Materials Project or the Crystallography Open Database and relaxing it with the learned potential PET-OMat"}, "values": {"anisotropy_constant_MJ_per_m3": -0.058, "anisotropy_energy_meV_per_magnetic_atom": -0.0056, "easy_plane_at_right_angles_to": "c", "direction_is_clear_of_the_k_point_error": true, "field_that_turns_it_out_of_the_plane_T": 0.11, "spin_magnetisation_T": 1.35, "orbital_moments_μB": {"spins along c": {"Fe1": 0.045, "Fe2": 0.046, "Co1": 0.04, "Co2": 0.035, "Co3": 0.04, "Co4": 0.041}, "spins along a": {"Fe1": 0.046, "Fe2": 0.046, "Co1": 0.041, "Co2": 0.036, "Co3": 0.042, "Co4": 0.039}}}, "ground_state": {"method": "r²SCAN", "program": "dft", "energy_above_hull_meV_per_atom": 0, "magnetic_order": "ferromagnetic"}, "notes_on_the_results": {"notes": ["Spin–orbit coupling is added to the collinear state by second variation. In r²SCAN the spin moments within atomic spheres are Fe1 2.99, Fe2 2.97, Co1 1.38, Co2 1.31, Co3 1.36, Co4 1.38, Ga1 −0.06, Ga2 −0.06 μB. The magnetic atoms are taken to be those of Fe1, Fe2, Co1, Co2, Co3 and Co4.", "The spins lie in the plane at right angles to c. Along c they cost 0.0056 meV per magnetic atom more, so K = −0.058 MJ/m³, to within about 0.008 from the k-points and how they are summed.", "In meV per magnetic atom, the energy along a less that along c is made of −0.0039 from spin–orbit coupling in second variation with smearing, −0.0016 from removing the smearing and +0.0000 from the dipolar fields between the atoms (without a sample's shape). Half the change in each element's spin–orbit energy is Fe −0.0003, Co −0.0032, Ga +0.0001, Ge −0.0005. That splits what two elements cause together equally between them, and would add up to the first part if second order were exact.", "Orbital moments are means over a site's atoms, projected on orthogonalised (Löwdin) atomic orbitals, in second variation, and positive where parallel to the atom's spin.", "As a magnet it has no easy axis, and so no magnetic hardness.", "The dipolar part is summed over the spin density of the run without spin–orbit coupling. It leaves out each atom's field on itself, taking an atom to be all the points that lie nearest to it.", "In its projected form, r²SCAN sees the spin density only along the direction that is being tested, so a tilt of the spins away from that direction has no exchange field.", "The finest k-mesh has 2,048 points. The directions' energies are summed on it by tetrahedra, which have no smearing but converge more slowly with the k-mesh. The density, the spin and orbital moments and the elements' shares have a Gaussian smearing of 0.1 eV. The PAW data and the cutoff, of 561 eV, are the defaults of the DFT code."]}, "run_times": {"this_property": ["r²SCAN single point (16 atoms, 256 k-points, spin-polarised): 27 s on 4 vCPUs (Intel Xeon).", "NumPy and SciPy, dipolar sum over the spin density: 7 s on 4 vCPUs (Intel Xeon).", "r²SCAN single point with force-theorem magnetic anisotropy, continued from the converged state, 2 runs (16 atoms, 256 k-points, spin-polarised): 2.4 min and 6.5 min (2,048-point k-mesh for the non-self-consistent bands) on 4 vCPUs (Intel Xeon).", "Together these used 38 vCPU-minutes."]}}